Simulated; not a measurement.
{"formula": "Mg3TcH7", "space_group": "P6_3/mmc", "property": "relaxed structure and formation energy", "method": {"name": "r²SCAN", "program": "dft", "known_error": "On compounds other than oxides and halides in our tests, it missed measured formation enthalpies by 0.06 eV per atom and volumes by 1.6% on average. Its competing phases and elements may have used any of our builds. Put on one zero, their energies agreed within 0.13 meV per atom in nine of ten, but about one magnetic run in fifty ended in another state."}, "notes": ["A learned potential took the relaxation's first steps, and DFT finished it. No distortion of lower symmetry was looked for, except any that an order of spins or orbitals brings, so the crystal may be unstable against one.", "The hull is built from a list of measured and predicted phases of these elements, in the same method. Most of those were relaxed by a learned potential and then loosely by DFT, which in a few left the potential's cell as it was.", "In our tests the cohesive energies of 22 transition metals missed by 0.4 eV per atom on average, and a compound carries its elements' errors in proportion.", "The density takes Tc's mass number as 98.", "The formation energy leaves out zero-point energy, which matters with so much hydrogen.", "A label such as Mg1 counts that element's sites, in the structure's order.", "The formation energy is relative to hcp Mg, hcp Tc and H₂ molecules.", "Our list of phases has no other structure of this formula, so none was compared.", "The relaxed crystal is itself among the listed phases, one from the Materials Project.", "Technetium has no stable isotope, so this crystal is radioactive.", "The gap in r²SCAN is typically 20 to 30% too narrow, by our tests."], "values": {"formation_energy_eV_per_atom": -0.347, "energy_above_hull_meV_per_atom": 0, "cohesive_energy_eV_per_atom": 2.87, "band_gap_eV": 2.99, "gap_is_direct": true, "least_direct_gap_eV": 2.99, "density_g_per_cm3": 2.82, "volume_Å3_per_atom": 9.51, "magnetic_order": "none", "dimensions_of_bonding": 3, "is_polar": false, "nearest_neighbours_Å": {"Tc–H": 1.74, "Mg–H": 1.91}, "neighbours": {"Mg1": "6 H at 2.12 Å [distorted MgH₆ trigonal prism]", "Mg2": "10 H (1 at 1.91, 3 at 2.22 and 6 at 2.42 Å)", "Tc": "6 H at 1.74 Å [TcH₆ octahedron]", "H1": "2 Mg at 1.91 Å (180° apart)", "H2": "1 Tc at 1.74 Å and 4 Mg (1 at 2.12, 1 at 2.22 and 2 at 2.42 Å)"}, "shortest_distances_of_other_pairs_Å": {"Mg–Tc": 2.62, "Mg–Mg": 3.12}, "lowest_mixture_of_other_formulas": [{"formula": "MgH2", "space_group": "P4_2/mnm", "share_of_atoms": 0.818, "formation_energy_eV_per_atom": -0.265, "structure_is_from": "the Materials Project"}, {"formula": "Tc4H3", "space_group": "P2/m", "share_of_atoms": 0.159, "formation_energy_eV_per_atom": -0.088, "structure_is_from": "our own calculations"}, {"formula": "H2", "share_of_atoms": 0.023}], "energy_above_that_mixture_meV_per_atom": -116}, "structure": {"cell": {"a": 4.806, "c": 10.461}, "sites": [["Mg", "2b", 0, 0, 0.25], ["Mg", "4f", "1/3", "2/3", 0.0679], ["Tc", "2a", 0, 0, 0], ["H", "2c", "1/3", "2/3", 0.25], ["H", "12k", 0.1685, 0.337, 0.5984]], "relaxed_in": "r²SCAN", "before_relaxation": {"source": "a calculated one from the Materials Project", "space_group": "P6_3/mmc", "cell": {"a": 4.807, "c": 10.459}, "sites": [["Mg", "2b", 0, 0, 0.25], ["Mg", "4f", "1/3", "2/3", 0.0679], ["Tc", "2a", 0, 0, 0], ["H", "2c", "1/3", "2/3", 0.25], ["H", "12k", 0.1686, 0.3372, 0.5982]]}}, "notes_on_the_results": {"notes": ["Through its 6 H, Mg1 shares faces with 2 Tc, edges with 6 Mg, and corners with 6 Mg (Mg–H–Mg 177°). Through its 10 H, Mg2 shares faces with 3 Mg and 3 Tc, edges with 3 Mg, and corners with 10 Mg. Through its 6 H, Tc shares faces with 8 Mg.", "No moments survive from a start with parallel spins.", "The band gap is direct, at M."]}, "run_times": {"relaxation_and_ground_state": ["The learned potential PET-MAD, first guess at the structure, which DFT may not use (22 atoms): 16 s on 4 vCPUs (Intel Xeon).", "r²SCAN single point, 2 runs (22 atoms): 8 s (75 k-points, spin-polarised) and 8 s (256 k-points) on 4 vCPUs (Intel Xeon).", "r²SCAN relaxation (22 atoms, 75 k-points, 6 steps): 8 s on 4 vCPUs (Intel Xeon).", "r²SCAN single point with band energies (22 atoms, 75 k-points, bands at 45 k-points): 5 s on 16 vCPUs (AMD EPYC).", "r²SCAN single point with band energies (22 atoms, 75 k-points, bands at 18 k-points): 9 s on 4 vCPUs (Intel Xeon).", "Together these used 4.6 vCPU-minutes."]}}